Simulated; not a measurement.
{"formula": "In2Sn3F8", "space_group": "C2/c", "property": "electronic permittivity and Born charges", "method": {"name": "HSE06 perturbation theory, with the ions held, on the structure from r²SCAN+rVV10", "program": "dft", "known_error": "In our tests of HSE06 on 19 crystals without moments, the electronic permittivity was typically 2% from the measured one, and at worst 35% too low."}, "notes": ["The indices and the reflectance, at normal incidence, hold well below the gap and above the vibrations, and the polarisability is by Clausius and Mossotti's relation. A single permittivity is a mean over directions, and the single index and the reflectance follow from the mean electronic permittivity. The principal indices are listed lowest first, and the birefringence is their spread.", "Tensors have x along a and y in the plane of a and b, and a Born tensor is that of the atom at its site's listed position, with a row for each direction of the field. An element's sites are numbered in the structure's order.", "The structure's stability wasn't tested in HSE06.", "The values leave out spin–orbit coupling.", "The remaining notes are on the crystal's structure and ground state.", "The gap of a halide in r²SCAN+rVV10 is typically 25 to 35% too narrow, by our tests."], "caution": "Some of these results are doubtful; see the notes after them.", "values": {"electronic_permittivity": 3.21, "refractive_index": 1.79, "principal_refractive_indices": [1.712, 1.79, 1.866], "birefringence": 0.153, "reflectance_below_the_gap": 0.08, "electronic_polarisability_Å3_per_formula_unit": 28.8, "electronic_permittivity_tensor": [[3.23, 0, -0.08], [0, 2.93, 0], [-0.08, 0, 3.45]], "born_charges_e": [{"site": "In", "mean": 1.79, "tensor": [[1.66, 0.56, 0.22], [0.52, 2.14, -0.04], [0.35, -0.1, 1.58]]}, {"site": "Sn1", "mean": 2.83, "tensor": [[3.06, 0, 0], [0, 2.55, 0], [-0.41, 0, 2.87]]}, {"site": "Sn2", "mean": 2.79, "tensor": [[2.98, 0.68, -0.13], [0.58, 2.43, -0.19], [0.1, -0.25, 2.96]]}, {"site": "F1", "mean": -1.47, "tensor": [[-1.93, -0.73, -0.28], [-0.62, -1.22, -0.38], [-0.19, -0.72, -1.26]]}, {"site": "F2", "mean": -1.65, "tensor": [[-1.42, -0.67, 0.35], [-0.48, -1.53, 0.58], [0.25, 0.79, -2.02]]}, {"site": "F3", "mean": -1.49, "tensor": [[-0.65, -0.38, -0.43], [-0.43, -1.88, -0.24], [-0.64, -0.09, -1.94]]}, {"site": "F4", "mean": -1.38, "tensor": [[-2.18, -0.06, 0.26], [-0.11, -1.21, 0.09], [0.34, -0.01, -0.75]]}]}, "structure": {"cell": {"a": 12.063, "b": 7.823, "c": 12.432, "beta": 103.98}, "sites": [["In", "8f", 0.2716, 0.1696, 0.3565], ["Sn", "4e", 0, 0.9228, 0.25], ["Sn", "8f", 0.1179, 0.2128, 0.0393], ["F", "8f", 0.0862, 0.0983, 0.3657], ["F", "8f", 0.1359, 0.0365, 0.1777], ["F", "8f", 0.2014, 0.3572, 0.1729], ["F", "8f", 0.227, 0.4027, 0.9614]], "relaxed_in": "r²SCAN+rVV10", "starting_structure": "a calculated one from the Alexandria database"}, "ground_state": {"method": "r²SCAN+rVV10", "program": "dft", "energy_above_hull_meV_per_atom": 110, "magnetic_order": "none"}, "notes_on_the_results": {"notes": ["Those differ slightly, which adds to the error of any difference between the runs, and can by itself fail a check.", "The field's k-mesh was a little too coarse. So HSE06's response is corrected by two thirds of the change that r²SCAN shows from that mesh to a converged one, since HSE06's electronic permittivity changed by about that share in our tests. Uncorrected, the mean electronic permittivity is 3.15.", "The remaining notes are on the crystal's structure and ground state.", "The crystal's relaxation moved far from the starting structure.", "The crystal's strongest bonds, judged by their lengths, formed chains before its relaxation, and now form a three-dimensional network.", "Started from a learned potential's guess instead, DFT relaxes the crystal into another form, with space group C2/c and 19.93 Å³ per atom, which is 18 meV per atom lower, and which the energy above the hull doesn't count."]}, "run_times": {"this_property": ["HSE06 single point (26 atoms, 4 k-points): 26 s on 16 vCPUs (Intel Xeon).", "HSE06 DFPT permittivity and Born charges with their ground state (26 atoms, 4 k-points): 19 min on 16 vCPUs (Intel Xeon).", "r²SCAN DFPT permittivity and Born charges with their ground state (26 atoms, 4 k-points): 2.0 min on 16 vCPUs (Intel Xeon).", "r²SCAN DFPT permittivity and Born charges with their ground state (26 atoms, 18 k-points, further k-points of its own for the field's response): 39 s on 16 vCPUs (AMD EPYC).", "Together these used 5.9 vCPU-hours."]}}